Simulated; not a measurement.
{"property": "capture of carriers at a defect's level", "host": "Hf₀.₅Zr₀.₅O₂ in hafnia's polar orthorhombic form, with Hf and Zr in alternate (001) planes", "formula": "HfZrO4", "space_group": "Pc", "defect": "F on a site of O next to N on a site of O", "symbol": "F_O–N_O", "level": "(+3/+2)", "lies_on": "site 1 of O's 4 kinds (1 Hf and 2 Zr at a mean 2.11 Å in the crystal) and site 2 of O's 4 kinds (2 Hf and 1 Zr at a mean 2.11 Å in the crystal)", "method": "Every value is calculated by DFT, and not measured, in our plane-wave PAW DFT code. Each is under its method's name: the screened hybrid HSE06; DD-r²SCAN, which is r²SCAN with a share of 1/ε∞ = 0.205 of unscreened exact exchange; the middle-range hybrid HISS; or plain r²SCAN, whose gap is too narrow. The cell has 144 sites, on r²SCAN's lattice, with one mean-value k-point and smooth cutoffs centred on 510 eV (HSE06 and HISS) and 570 eV (DD-r²SCAN and r²SCAN). Each charge's start came from a search of many sites, shapes and spins in r²SCAN and HSE06, on an earlier build. HSE06 relaxed those starts. To find two states that a downhill path joins, one charge's structure is then given the other charge and relaxed. Each method relaxed both states at those spins, and followed each along the line through the minima, with closed shells kept unpolarised. Lower electronic states were searched for at both minima's structures, and not at the other points. The points take a looser SCF tolerance than the default, which moved a test's energy by under 0.2 meV. Where the carrier leaves its orbital on the defect, the difference of the two curves is extended as a straight line. Levels have Kumagai and Oba's correction (Phys. Rev. B 89, 195205), and count from that method's own band edges. The ions beyond the cell are added, as a second vibration that a point charge displaces, to the relaxation energies, Huang–Rhys factors, light, barriers and cross-sections. Cross-sections follow Alkauskas, Yan and Van de Walle (Phys. Rev. B 90, 075202), on each method's anharmonic curves. All take HSE06's electron–phonon coupling with the bands within 26 meV of the edge, uncorrected for the cell's charge, and a point charge's Sommerfeld factor at HSE06's harmonic mean mass. That analysis is by our own code. There is no spin–orbit coupling, dispersion term, vibrational entropy or narrowing of the gap by vibrations.", "lab_check": {"result": "This kind missed most of the marks that were set before it was compared with measurements. Only its levels passed. The figures are HSE06's, mostly for Si, Ge and GaN, and no gate oxide or silicon nitride was checked.", "levels": "Passed in HSE06 and DD-r²SCAN, and missed in the other two. 55 of 57 were found, and missed by 0.13 eV on average (10% of the gap), and by up to 0.67. DD-r²SCAN's missed by 0.13, HISS's by 0.18 and r²SCAN's by 0.28. Differences within a host missed by 0.14 eV, which is 90% of their mean size, though those over 0.2 eV had the right sign in 93% of pairs. The only three in oxides (Ga₂O₃ and ZnO) were all about 0.4 eV too shallow (34 to 71% of their depth). HSE06's gaps of GaN and AlN are 8% too narrow, and the other hybrids' 5 to 16% too wide. Oxides' gaps may be further off.", "relaxation_energies": "Missed. 20 were too large by 0.17 eV on average (53% of the measured mean), as an offset and not a factor, and the other hybrids' were larger still. In GaN about 0.07 eV of that comes from how the measured ones are defined. Changes within a host were good to 28%, and those over 0.1 eV had the right sign in 96% of pairs. Ten phonon energies were 37% too low, largely as they leave out the ions beyond the cell.", "light": "Missed. All 16 energies were too low, by 0.45 eV on average (17%; DD-r²SCAN's missed by 12% and HISS's by 11%) and by up to 1.3 in ZnO, though changes over 0.2 eV within a host all had the right sign. Ten widths in GaN were within 11% on average, but their order was unreliable.", "cross_sections": "Missed badly. 30 of 44 got a value. The 16 that release under three times their relaxation energy were off by a median factor of 10, and by up to 10⁵. The other 14 were off by a median factor of about 6,000, and by up to 10¹⁰ or more, nearly all too low, as were all 7 at attractive centres.", "barriers": "Missed. The cross-sections' own had a value for only 11, which missed by 0.02 eV on average, or as much as their size. Of the 16 classical barriers on the curves, 8 were under 0.1 eV, and the rest were 0.12 to 2.3 eV. So a high barrier or a small cross-section here doesn't show that the real capture is slow."}, "known_error": "A random sample, of 69 levels of 25 defects, was repeated in HSE06 in a cell about twice as large, at one k-point. In gaps over 2 eV the levels moved by 0.3% of the gap on average, the relaxation energies by 1.5% of their mean and the barriers by 5% of theirs. In narrower gaps those were 1.3%, 7% and 27%, the last mostly in a few cases. Cross-sections typically moved under twofold, but at worst by over 10⁵ (in Ge). By the later, fuller set of those repeats, about one in nine distances between the minima, and one in seven Huang–Rhys factors, moved by 10% or more. Searching 26 crossings in all coordinates changed their barriers by about 20% of their mean, and lowered 5 by over 0.1 eV. In a small cell, VASP's HSE06 repeated 172 sums of the two relaxation energies to 0.3% of their mean in the wider gaps, and to 0.5% in the narrower. In one more it ended in another electronic state, and was 55% higher. A barrier that rests on an extended curve is rough. Searching 61 defects again, with three times the random moves, found a lower state at 7 of their 183 stable charges (4%).", "definitions": "Q is the mass-weighted distance along the straight line from the higher charge's minimum (x = 0) to the lower's (x = 1). A charge's relaxation energy is its energy at the other's structure above its own minimum. Its phonon energy is from the cell's curvature along Q about that minimum, and its Huang–Rhys factor counts the phonons in its relaxation. A barrier on the curves is the least classical energy at which the two states meet, with the carrier at its band's edge. Tunnelling or a crossing off the line can make a real activation energy far lower, and a repulsive centre's field adds to it. Marcus's is (released − λ)²/4λ, for the mean relaxation energy λ, where the two are within twofold. A capture is inverted if it releases more than the final charge's relaxation energy. Light's energies are vertical ones, between the level and that band's edge. They're given where they lie in the gap and both charges keep the carrier on the defect, and don't show that it glows. A width is at half height, for a Gaussian. It takes one vibration along the line for all those in the cell, and so is narrower than they would give wherever soft and stiff ones both take part. A cross-section is for direct capture by many phonons alone, into one final structure, and is the coefficient over √(3kT/m), with the density-of-states mass. It leaves out capture through excited or hydrogen-like states, other vibrations, Auger capture and light, so a real one can be far larger. The carrier is taken to be in its band, though many oxides trap holes by themselves. A host's atom between the sites, with an empty site beside it, has sometimes just swung aside by about 1 Å, with its bonds whole. A small v is a vacancy.", "notes_with_values_in_HSE06_unless_they_name_another_method": ["In this host HSE06 traps a hole with no defect, about 0.35 eV from its band's edge. So a defect binds one only by as much as its level is deeper than that.", "Some of these results are doubtful; see the notes after them."], "band_gap_eV": {"HSE06": 5.62, "DD-r²SCAN": 6.33, "HISS": 6.49, "r²SCAN": 4.47}, "level_above_valence_band_eV": {"HSE06": 1.37, "DD-r²SCAN": 1.75, "HISS": 1.94, "r²SCAN": 0.61}, "distance_between_the_minima_u½Å": {"HSE06": 2.93, "DD-r²SCAN": 2.97, "HISS": 3.01, "r²SCAN": 2.82}, "longest_move_of_an_atom_Å": {"HSE06": 0.27, "DD-r²SCAN": 0.29, "HISS": 0.28, "r²SCAN": 0.27}, "part_of_each_relaxation_energy_from_ions_beyond_the_cell_eV": 0.29, "states": [{"charge": 3, "net_spin_μB": 1, "structure_in_HSE06": "One F lies on a 3-fold site of O, with 2 Hf at 2.15 to 2.23 Å, 1 Zr at 2.40 Å, 4 O at 2.51 to 2.73 Å and 1 N at 2.63 Å. One N lies 0.62 Å from a 3-fold site of O, with 1 O at 1.35 Å, 2 Zr at 2.15 to 2.25 Å and 1 Hf at 2.70 Å. Those two atoms are 2.63 Å apart. Of the host's other atoms, these have drawn apart: Zr–O from 2.16 to 3.09 Å.", "relaxation_is_a_rough_one_from_an_extended_curve_in": "r²SCAN", "relaxation_energy_eV": {"HSE06": 1.37, "DD-r²SCAN": 1.42, "HISS": 1.5, "r²SCAN": 1.2}, "phonon_energy_meV": {"HSE06": 34, "DD-r²SCAN": 34, "HISS": 34, "r²SCAN": 34}, "Huang_Rhys_factor": {"HSE06": 36.0, "DD-r²SCAN": 37.0, "HISS": 39.0, "r²SCAN": 31.0}}, {"charge": 2, "net_spin_μB": 0, "structure_in_HSE06": "One F lies on a 3-fold site of O, with 2 Hf at 2.15 to 2.24 Å, 1 Zr at 2.38 Å and 4 O at 2.51 to 2.71 Å. One N lies 0.41 Å from a 3-fold site of O, with 1 O at 1.51 Å, 2 Zr at 2.17 Å and 2 Hf at 2.30 to 2.95 Å. Those two atoms are 2.84 Å apart. Of the host's other atoms, these have drawn apart: Zr–O from 2.16 to 3.11 Å.", "relaxation_energy_eV": {"HSE06": 1.41, "DD-r²SCAN": 1.45, "HISS": 1.52, "r²SCAN": 1.31}, "phonon_energy_meV": {"HSE06": 35, "DD-r²SCAN": 35, "HISS": 36, "r²SCAN": 35}, "Huang_Rhys_factor": {"HSE06": 35.0, "DD-r²SCAN": 36.0, "HISS": 38.0, "r²SCAN": 33.0}}], "electron_capture": {"reaction": "F_O–N_O(+3) + e⁻ → F_O–N_O(+2)", "centre": "attractive", "energy_released_eV": {"HSE06": 4.24, "DD-r²SCAN": 4.58, "HISS": 4.56, "r²SCAN": 3.86}, "Marcus's_barrier_eV": {"HSE06": 1.46, "DD-r²SCAN": 1.72, "HISS": 1.54, "r²SCAN": 1.35}, "emitted_light_eV": {"HSE06": 2.83, "DD-r²SCAN": 3.13, "HISS": 3.04, "r²SCAN": 2.55}, "its_width_at_0_K_eV": {"HSE06": 0.57, "DD-r²SCAN": 0.57, "HISS": 0.59, "r²SCAN": 0.55}, "absorbed_light_that_frees_the_carrier_eV": {"HSE06": 5.62, "DD-r²SCAN": 6.01, "HISS": 6.06}, "doubts_on_the_cross_section": "In HSE06 the capture releases over three times its relaxation energy, where one vibration gives far too little, and other routes usually take over. An attractive centre often captures much faster through its hydrogen-like states.", "direct_multiphonon_cross_section_at_300_K_cm²": {"HSE06": "under 1e-24", "DD-r²SCAN": "under 1e-24", "HISS": "under 1e-24", "r²SCAN": "under 1e-24"}, "in_HSE06": {"coupling_eV_per_u½Å": 0.0019, "coupling_taken_at": "F_O–N_O(+2)", "Sommerfeld_factor_at_300_K": 28.0}}, "hole_capture": {"reaction": "F_O–N_O(+2) + h⁺ → F_O–N_O(+3)", "centre": "repulsive", "energy_released_eV": {"HSE06": 1.37, "DD-r²SCAN": 1.75, "HISS": 1.94, "r²SCAN": 0.61}, "barrier_on_the_curves_eV": {"HSE06": 0.0, "DD-r²SCAN": 0.02, "HISS": 0.04, "r²SCAN": 0.09}, "Marcus's_barrier_eV": {"HSE06": 0.0, "DD-r²SCAN": 0.02, "HISS": 0.03, "r²SCAN": 0.08}, "emitted_light_eV": {"DD-r²SCAN": 0.32, "HISS": 0.43}, "absorbed_light_that_frees_the_carrier_eV": {"HSE06": 2.78, "DD-r²SCAN": 3.2, "HISS": 3.46, "r²SCAN": 1.92}, "doubts_on_the_cross_section": "The coupling along the line is very weak, as it is where symmetry forbids it, so other vibrations, or a band just past the edge, may carry the capture.", "direct_multiphonon_cross_section_at_300_K_cm²": {"HSE06": 7.8e-20, "DD-r²SCAN": 4.7e-20, "HISS": 3.1e-20, "r²SCAN": 3.2e-21}, "its_range_among_the_hybrids_in_decades": 0.4, "in_HSE06": {"coupling_eV_per_u½Å": 0.0025, "coupling_taken_at": "F_O–N_O(+3)", "Sommerfeld_factor_at_300_K": 0.00048, "coefficient_at_300_K_cm³_per_s": 5.8e-13, "cross_section_cm²": {"150 K": 8.8e-21, "450 K": 1.9e-19}, "its_activation_energy_near_300_K_eV": 0.07}}, "agreement_between_methods": {"the_level_lies": {"in the gap's lower half": "HSE06, DD-r²SCAN, HISS and r²SCAN"}, "the_lower_barrier_on_the_curves_is": {"the hole's": "HSE06, DD-r²SCAN, HISS and r²SCAN"}, "the_electron's_capture_is": {"inverted": "HSE06, DD-r²SCAN, HISS and r²SCAN"}, "the_hole's_capture_is": {"inverted": "HSE06, DD-r²SCAN and HISS", "not inverted": "r²SCAN"}, "range_of_λ_among_the_hybrids_as_percent_of_its_mean": 8}, "atoms_in_HSE06": {"orbital_that_takes_the_carrier": "By Löwdin's projections at x = 0.5 and one k-point, which can make like atoms differ, it has 54% on N1 (mostly p), 20% on O1 (mostly p), 6% on Hf3 (mostly d) and 5% on Zr2 (mostly d), and 1% on the half of the atoms that is furthest from the defect.", "bonds_and_near_distances_that_change_most_Å_from_+3_to_+2": ["Hf3–N1 2.704 → 2.305", "N1–O1 1.348 → 1.507", "O9–Hf3 2.123 → 2.272", "Hf4–O1 2.259 → 2.159", "O8–Zr2 2.116 → 2.199", "Zr2–N1 2.248 → 2.166"], "columns": "atom | place at x = 0, in Å from the defect's middle | move to x = 1, in Å | moments at x = 0 and 1, in μB | Bader charges likewise", "nearest_atoms": ["F1 | 0.37 0.14 1.25 | -0.01 -0.02 -0.02 | 0.01 0.00 | -0.82 -0.82", "N1 | -0.37 -0.14 -1.25 | -0.17 0.08 -0.20 | 0.57 0.00 | -0.56 -1.01", "O1 | 0.92 -0.47 -1.46 | -0.01 0.01 -0.08 | 0.24 0.00 | -0.82 -0.95", "Zr1 | 0.95 1.46 -0.67 | -0.06 -0.07 -0.04 | 0.01 0.00 | 2.66 2.67", "Hf1 | 1.27 -1.71 1.88 | 0.00 0.00 0.00 | 0.00 0.00 | 2.80 2.80", "Hf2 | -1.52 1.13 1.91 | 0.00 0.01 0.00 | 0.00 0.00 | 2.80 2.80", "Zr2 | -1.83 -1.75 -0.68 | 0.06 0.08 -0.01 | 0.04 0.00 | 2.71 2.71", "O2 | -0.40 2.43 0.59 | -0.02 -0.02 0.00 | 0.00 0.00 | -1.38 -1.38", "O3 | 2.83 -0.53 0.99 | 0.01 -0.01 0.01 | 0.00 0.00 | -1.39 -1.39", "O4 | -0.21 -2.66 -2.01 | 0.02 -0.03 0.01 | 0.00 0.00 | -1.37 -1.37", "O5 | -0.89 0.08 3.63 | 0.00 0.00 0.00 | 0.00 0.00 | -1.36 -1.36", "Hf3 | -1.47 1.17 -3.35 | 0.08 -0.08 0.09 | 0.04 0.00 | 2.77 2.76", "O6 | -0.21 2.47 -2.01 | 0.01 0.09 0.02 | 0.02 0.00 | -1.37 -1.37", "O7 | -2.26 -0.57 1.08 | -0.01 0.00 0.03 | 0.01 0.00 | -1.38 -1.38", "O8 | -2.99 -2.98 0.58 | 0.00 0.01 0.01 | 0.00 0.00 | -1.38 -1.39", "O9 | -2.99 2.09 -4.51 | -0.01 0.01 0.01 | 0.00 0.00 | -1.38 -1.39"]}, "curves_in_HSE06": {"columns": "x | Q in u½Å | the cell's energy in eV above its own minimum, of F_O–N_O(+3) | of F_O–N_O(+2). Brackets mark a point that the curve leaves out, as one charge's electrons are changing their state there or before it, and a dash one that wasn't obtained.", "points": ["-1.39 | -4.08 | 2.612 | 6.328", "-1.04 | -3.05 | 1.414 | 4.600", "-0.70 | -2.05 | 0.614 | 3.181", "-0.35 | -1.03 | 0.150 | 2.023", "0.00 | 0.00 | 0.000 | 1.123", "0.25 | 0.73 | 0.072 | 0.643", "0.50 | 1.47 | 0.281 | 0.293", "0.75 | 2.20 | 0.621 | 0.076", "1.00 | 2.93 | 1.087 | 0.000", "1.34 | 3.94 | (1.873) | 0.161", "1.65 | 4.85 | – | 0.634", "1.94 | 5.69 | – | 1.443", "2.21 | 6.49 | – | 2.652"]}, "host_crystal": {"primitive_cell_Å": ["0.0000 5.0511 0.0000", "-0.0077 0.0000 5.0781", "5.2654 0.0000 -0.0080"], "supercell_matrix": [[-2, 1, -1], [1, -2, -1], [-1, -2, 1]], "nearest_image_Å": 12.5, "means_over_directions_in_r²SCAN": {"optical_permittivity": 4.88, "static_permittivity": 23.6, "mean_longitudinal_optical_phonon_meV": 83}, "masses_of_one_band_and_valley_in_HSE06": {"electron": {"density_of_states": 1.8, "harmonic_mean": 1.8}, "hole": {"density_of_states": 2.5, "harmonic_mean": 1.7}}}, "notes_on_the_results": {"notes_with_values_in_HSE06_unless_they_name_another_method": ["This F_O–N_O(+3) lies 0.15 eV above the lowest that was found at that charge, and so is metastable. The level between the two charges' lowest states is at 1.52 eV from the valence band's edge.", "F_O–N_O(+3) is never the lowest charge (a negative U), by at least 0.02 eV: +4 and +2 are equal at 1.54 eV from the valence band's edge.", "In the search for starts this pair at +3 lay above its separated parts at every Fermi level, so there it isn't bound, and would last only while they can't move."]}, "run_times": ["HSE06 relaxation and search for lower electronic states in our DFT code, 4 runs (144 atoms): 30 to 49 s each on one H100.", "HSE06 in our DFT code: both charges' relaxations, the points of both curves, and the searches for lower electronic states (144 atoms): 229 s on one H100.", "HSE06 relaxation of the perfect supercell, and band edges in the primitive cell, in our DFT code (144 atoms): 24 s on one H200.", "HSE06 electron–phonon couplings with the band edges in our DFT code (144 atoms): 193 s on one H100.", "DD-r²SCAN in our DFT code: both charges' relaxations, the points of both curves, and the searches for lower electronic states (144 atoms): 298 s on one H100.", "DD-r²SCAN relaxation of the perfect supercell, and band edges in the primitive cell, in our DFT code (144 atoms): 31 s on one H200.", "HISS in our DFT code: both charges' relaxations, the points of both curves, and the searches for lower electronic states (144 atoms): 289 s on one H100.", "HISS relaxation of the perfect supercell, and band edges in the primitive cell, in our DFT code (144 atoms): 34 s on one H200.", "r²SCAN in our DFT code: both charges' relaxations, the points of both curves, and the searches for lower electronic states (144 atoms): 1,340 s on 32 vCPUs (AMD EPYC 9755).", "r²SCAN relaxation of the perfect supercell, and band edges in the primitive cell, in our DFT code (144 atoms): 30 s on 32 vCPUs (AMD EPYC)."]}